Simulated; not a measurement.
{"formula": "CrTiMoO6", "space_group": "P4_2nm", "property": "magnetic ground state among collinear orders", "method": {"name": "r²SCAN+U (U = 1 eV on Cr, 1.4 eV on Ti and 2.7 eV on Mo)", "program": "dft", "known_error": "On oxides and halides with a U in our tests, it told rightly whether a magnet has a net moment or is an antiferromagnet in 158 of 184, missed measured ordered moments by 0.3 μB on average, and gave an order to 10 of 11 that really have none. Its competing phases and elements may have used one too. Put on one zero, their energies agreed within 0.13 meV per atom in nine of ten, but about one magnetic run in fifty ended in another state."}, "notes": ["The moments are spins alone, and a site's is that within a sphere whose radius is about 0.4 of its atom's shortest bond. That holds only a third to three quarters of a 4d or 5d ion's spin.", "A label such as O3 counts that element's sites, in the structure's order.", "The gap in r²SCAN+U may be too narrow, but a U on Mo or W can also open a gap in a crystal that is really a metal."], "caution": "Some of these results are doubtful; see the notes after them.", "values": {"magnetic_order": "ferromagnetic", "kind_of_order_is_decided_in_this_method": true, "net_moment_μB_per_formula_unit": 4.0, "magnetisation_T": 0.49, "site_moments_μB": {"Cr": 2.41, "Ti": 0.06, "Mo": 0.63, "O3": -0.03}, "list_of_orders": [{"order": "parallel spins", "energy_meV_per_magnetic_atom": 0}, {"order": "spins opposed in half of the Cr–Mo pairs at 3.03 Å, none at 3.57 Å and none of the Cr–Cr pairs at 4.57 Å", "energy_meV_per_magnetic_atom": 7.0}, {"order": "spins opposed in none of the Cr–Mo pairs at 3.03 Å, 1/4 at 3.57 Å and 1/4 of the Cr–Cr pairs at 4.57 Å", "energy_meV_per_magnetic_atom": 7.4}, {"order": "spins opposed in all of the Cr–Mo pairs at 3.03 Å, none at 3.57 Å and none of the Cr–Cr pairs at 4.57 Å", "energy_meV_per_magnetic_atom": 14.0}, {"order": "Cr opposed to Mo (spins opposed in all of the Cr–Mo pairs at 3.03 Å, all at 3.57 Å and none of the Cr–Cr pairs at 4.57 Å)", "energy_meV_per_magnetic_atom": 49}]}, "structure": {"cell": {"a": 4.568, "c": 9.087}, "sites": [["Cr", "2a", 0, 0, 0], ["Ti", "2a", 0, 0, 0.3379], ["Mo", "2a", 0, 0, 0.667], ["O", "4c", 0.1961, 0.1961, 0.4954], ["O", "4c", 0.1963, 0.1963, 0.8331], ["O", "4c", 0.2014, 0.2014, 0.1662]], "relaxed_in": "r²SCAN+U (U = 1 eV on Cr, 1.4 eV on Ti and 2.7 eV on Mo)", "starting_structure": "a calculated one from the Alexandria database"}, "ground_state": {"method": "r²SCAN+U", "program": "dft", "energy_above_hull_meV_per_atom": 10}, "notes_on_the_results": {"notes": ["By their coarse meshes of k-points, the list's energies can be several meV off.", "This is the lowest state found from 17 collinear starts. The list's distances and energies, per Cr or Mo atom, are from rougher runs with fewer k-points, on the structure relaxed from parallel spins. With the two compared states relaxed and with the full k-points, the best other state of short period lies 12.3 meV per Cr or Mo atom higher. An order that turns over less often, as with two layers up and two down, lies closer to parallel spins, at +6.2 meV per Cr or Mo atom with the full k-points, but isn't counted as the best other state. At least one more order whose period is longer than the shortest in its direction lies closer too, and isn't counted either. The list leaves out further states, from +13.6 up.", "The electrons with a U may settle in several states, and this is the lowest that a search found in this cell."]}}